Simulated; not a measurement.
{"formula": "VRu2Ir6", "space_group": "C2/m", "property": "plasma frequency and Fermi velocity", "method": {"name": "r²SCAN", "program": "The DFT code and BoltzTraP2 26.3.1", "known_error": "In our tests on 28 metals, its plasma frequencies missed the measured ones by 13% in the median and were mostly too high, most of all in the magnets Fe and FeSn, at 1.7 and 2.6 times the measured."}, "notes": ["The sums over the Fermi surface are at 300 K, without spin–orbit coupling. The plasma frequency is Drude's, unscreened. All electrons are taken to have one mean free path λ, which isn't calculated. Correlations that make electrons heavier are left out."], "caution": "Some of these results are doubtful; see the notes after them.", "structure": {"cell": {"a": 11.438, "b": 3.821, "c": 6.033, "beta": 108.41}, "sites": [["V", "2a", 0, 0, 0], ["Ru", "4i", 0.4439, 0, 0.6668], ["Ir", "4i", 0.1082, 0, 0.6674], ["Ir", "4i", 0.2191, 0, 0.3304], ["Ir", "4i", 0.3389, 0, 0.0023]], "relaxed_in": "r²SCAN", "starting_structure": "a calculated one from the Alexandria database"}, "values": {"plasma_frequency_eV": 5.41, "rms_fermi_velocity_1e5_m_per_s": 4.08, "resistivity_times_mean_free_path_1e-16_ohm_m2": 7.63, "lowest_plasma_frequency_eV": 5.09, "highest_plasma_frequency_eV": 5.6, "resistivity_times_mean_free_path_along_best_axis_1e-16_ohm_m2": 7.17, "resistivity_times_mean_free_path_along_worst_axis_1e-16_ohm_m2": 8.65}, "ground_state": {"method": "r²SCAN", "program": "dft", "energy_above_hull_meV_per_atom": 87, "magnetic_order": "none"}, "notes_on_the_results": {"notes": ["The plasma frequency is 5.60 eV along b, 5.53 at 7° from c and 5.09 at 7° from the normal to the bc plane, with a root mean square of 5.41. On their own k-mesh, these sums have 0.94 states per eV and atom at the Fermi level.", "The resistivity times λ is 7.17 × 10⁻¹⁶ Ω m² along b, 7.24 at 3° from c and 8.65 at 3° from the normal to the bc plane, with a harmonic mean of 7.63.", "These figures aren't quite converged: between the two densest k-meshes that were used, the lowest, the middle and the highest plasma frequency differ by 0.17, 0.19 and 0.14 eV, and their root mean square by 3%.", "A check of the slopes at some points suggests that the interpolation makes the plasma frequency about 5% too low."]}, "run_times": {"this_property": ["r²SCAN single point with band energies, 20 runs (9 atoms, 360 k-points): from 7 s (bands at 180 k-points) to 44 s (bands at 1,159 k-points) on 16 vCPUs, summing to 6.9 min.", "BoltzTraP2, band interpolation and Boltzmann transport, 3 runs (9 atoms, 9 bands): from 4 s (180 irreducible k-points) to 12 s (1,313 irreducible k-points) on 4 vCPUs (AMD EPYC), summing to 21 s.", "BoltzTraP2, band interpolation and Boltzmann transport, 2 runs (9 atoms, 9 bands): 33 s (3,350 irreducible k-points) and 5.6 min (10,432 irreducible k-points) on 32 vCPUs (AMD EPYC).", "Together these used 5.2 vCPU-hours."]}}